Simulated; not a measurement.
{"formula": "AgInTeS", "space_group": "Cc", "property": "point defect", "of": {"defect": "S vacancy"}, "method": {"name": "r²SCAN+rVV10 supercell at one k-point, searched from several starting structures in PBEsol, corrected for its size, and set against HSE06's band edges", "program": "VASP 6.6.1, with our DFT code for the band edges and the permittivity, and pydefect 0.10.1 for the correction", "known_error": "Seven anion vacancies' levels were 0.6 eV from measured ones on average; formation energies were 0.5 eV off for Schottky and Frenkel pairs, nearly all in halides, and a like calculation of neutral oxygen vacancies was 0.8 eV off."}, "notes": ["Charges from +2 to −2 were calculated, in a supercell of 48 atoms whose images lie 11.4 Å apart. There, at one mean-value k-point, away from Γ, VASP relaxed 13 defect structures with PBEsol, and then, with r²SCAN+rVV10, the best at each charge that the defect held. A relaxation stops, often at its first step in the second functional, once it is predicted to gain under 4 meV more in the first or 8 meV in the second, and that gain is counted. One that runs out of steps may have up to 50 meV left. The size correction (after Kumagai and Oba) uses a static permittivity of 10.8 to 12.1 by axis.", "The remaining notes are on the crystal's structure and ground state.", "r²SCAN+rVV10 puts Cu's and Ag's filled d levels too high, so such a compound's gap is typically 0.6 to 1.1 eV too narrow, and can close."], "caution": "Some of these results are doubtful; see the notes after them.", "structure": {"cell": {"a": 8.691, "b": 8.729, "c": 7.32, "beta": 124.99}, "sites": [["Ag", "4a", 0, 0.1568, 0], ["In", "4a", 0.0345, 0.3861, 0.5001], ["Te", "4a", 0.1433, 0.1172, 0.7469], ["S", "4a", 0.1464, 0.3856, 0.2531]], "relaxed_in": "r²SCAN+rVV10", "starting_structure": "a calculated one from the Open Quantum Materials Database"}, "values": {"host_band_gap_eV": 1.15, "stable_charges": [0, -1], "transition_levels": [{"charges": "0/-1", "above_valence_band_eV": 1.04, "below_conduction_band_eV": 0.11}], "formation_energy_with_fermi_level_at_valence_band_top_eV": {"+2": 1.26, "0": 1.24, "-1": 2.28, "-2": 3.65}, "formation_energy_with_fermi_level_in_mid_gap_eV": 1.24, "growth_for_these_energies": {"favours_the_defect": "most", "chemical_potentials_from_elements_at_0_K_eV": {"S": -0.77}, "in_equilibrium_with": ["the phases into which the crystal would decompose, in its place", "elemental Ag", "solid Ag₂Te from the Materials Project", "solid AgIn₅S₈ from the Materials Project", "solid AgInTe₂ from the Materials Project"]}, "opposite_growth": {"chemical_potentials_from_elements_at_0_K_eV": {"S": -0.53}, "in_equilibrium_with": ["the phases into which the crystal would decompose, in its place", "elemental Te", "solid Ag₂Te from the Materials Project", "solid AgIn₅S₈ from the Materials Project", "solid AgInTe₂ from the Materials Project"], "adds_to_formation_energy_eV": 0.24}, "unpaired_electrons": {"0": 0, "-1": 1}}, "ground_state": {"method": "r²SCAN+rVV10", "program": "our DFT code", "energy_above_hull_meV_per_atom": 34, "magnetic_order": "none"}, "repeats": [{"of": "the study of a defect", "report": ["With r²SCAN+rVV10, our DFT code recomputed the charge states that are stable or nearly so, on VASP's structures, with its own PAW files and elemental energies. The conditions of growth, the permittivity and HSE06's shift of the band edges weren't recomputed. Our DFT code's orbitals weren't examined, so VASP's runs decide which states count, and which of them move with a band edge. VASP's values are in brackets. Counting from the valence-band top, it has (+2/0) unsettled at 0.01 eV; (0/−1) at 1.05 eV, where VASP has (0/−1) at 1.04 eV. The defect's formation energy in mid-gap is 1.27 eV (1.23 eV).", "The repeat doesn't remove any doubt that the notes give."], "run_times": {"this_calculation": ["Our DFT code, r²SCAN+rVV10 single point, 5 runs (1 k-point): from 24 s (48 atoms) to 51 s (47 atoms, spin-polarised, charged cell) on 4 vCPUs (Intel Xeon), summing to 2.6 min.", "pydefect, finite-size charge corrections, 3 runs: 3 s each on 4 vCPUs (AMD EPYC), summing to 9 s.", "Our DFT code, r²SCAN+rVV10 single point with band energies, 2 runs (8 atoms, 80 k-points): 16 s (bands at 4 k-points) and 20 s (bands at 26 k-points) on 4 vCPUs (Intel Xeon).", "Together these used 14 vCPU-minutes."]}}], "notes_on_the_results": {"notes": ["Aligned by the mean electrostatic potential, HSE06's valence-band top lies 0.32 eV below r²SCAN+rVV10's, and its conduction-band bottom 0.19 eV above r²SCAN+rVV10's, whose gap is 0.64 eV with the supercell's settings. These values leave out spin–orbit coupling, which narrows the ground state's gap by 0.05 eV. Unless it is said below, a deep level stays put while those edges move, so its depth changes by that edge's shift.", "No positive state was found to be stable in the gap (though the crossing (+2/0) lies only 0.01 eV inside the valence band).", "At a charge of 0, its 2 nearest In (at first 2.50 Å away) move about 0.45 Å inwards, and its 2 nearest Ag (at first 2.52 to 2.55 Å away) move about 0.8 Å inwards. At a charge of −1, with one unpaired electron and 43% of the atoms' spin on two In and one Te, its 2 nearest In (at first 2.50 Å away) move about 0.45 Å inwards, and its 2 nearest Ag (at first 2.52 to 2.55 Å away) move about 0.75 Å inwards.", "At a charge of +2 it or the atoms near it can rearrange, but the best such structure that was found misses being stable by 0.03 eV where it comes nearest: its 2 nearest In (at first 2.50 Å away) move about 0.85 Å outwards, and its 2 nearest Ag (at first 2.52 to 2.55 Å away) move about 0.9 Å outwards.", "These energies put the crystal 34 meV per atom above its competing phases of other formulas, so it is taken as level with them, which narrows the chemical potentials' range or fixes them.", "Not every starting structure settled in the search for a distortion that traps an electron at a charge of +2, so a lower state at a charge of +1 may have been missed.", "These further numbers aren't settled. At a charge of +1 the search for a trapped electron found one that is bound by 0.59 eV, but its level reached the gap's other edge, where this method can't follow it. The distortion that traps the electron costs 0.52 eV, so that its light would peak at 0.04 eV.", "With the Fermi level at the valence-band top, the formation energy is 2.27 eV at a charge of +1. By these runs that charge is never stable, and in a larger cell the defect may not keep it.", "At a charge of −2, where it isn't stable, the last carriers may be the band's own, which only so small a cell holds near the defect. The level (0/−1) lies inside r²SCAN's own conduction band, and would leave the gap if it moved with that edge to HSE06's. The level (0/−1) lies so near the conduction-band bottom that the charge −1 may not be stable."]}, "run_times": {"this_property": ["Our DFT code, r²SCAN single point, 2 runs (8 atoms): 7 s (45 k-points) and 15 s (180 k-points) on 4 vCPUs (AMD EPYC).", "Our DFT code, r²SCAN single point with band energies (8 atoms, 5×5×5 k-mesh, bands at 171 k-points): 21 s on 16 vCPUs (AMD EPYC).", "Our DFT code, r²SCAN single point with band energies (8 atoms, 5×5×5 k-mesh, bands at 5 k-points): 23 s on 4 vCPUs (AMD EPYC).", "Our DFT code, HSE06 single point with band energies (8 atoms, 75 k-points, bands at 1 k-point): 2.2 min on 16 vCPUs (AMD EPYC).", "Our DFT code, HSE06 single point (8 atoms, 75 k-points): 1.8 min on 16 vCPUs (AMD EPYC).", "Our DFT code, r²SCAN single point with band energies (8 atoms, 80 k-points, bands at 4 k-points): 12 s on 4 vCPUs (AMD EPYC).", "Our DFT code, r²SCAN DFPT Γ-point phonons, permittivity and Born charges with their ground state (8 atoms, 180 k-points, further k-points of its own for the field's response): 2.6 min on 16 vCPUs (AMD EPYC).", "pydefect, finite-size charge corrections, 20 runs: 2 to 4 s each on 4 vCPUs, summing to 55 s.", "Its runs, timed or not, include those on the perfect crystal, and any on an element, but not those behind its hull of competing phases."]}}